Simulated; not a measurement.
{"material": "ZrO2 with Ga on 12.5% of the cation sites and compensating vacancies on 3.12% of the O sites, as a (001) film at +2% biaxial strain", "wanted": "its permittivity, stiffness and piezoelectric constants", "series": ["ZrO2 with 2n Ga on cation sites and n anion vacancies, in a cell of 32 formula units, as a (001) film at +2% strain: the number n changes", "Fluorite oxides with 4 Ga on cation sites and 2 anion vacancies, in a cell of 32 formula units, as a (001) film at +2% strain: the host changes", "ZrO2 with 4 X on cation sites and 2 anion vacancies, in a cell of 32 formula units, as a (001) film at +2% strain: the element X changes", "ZrO2 with 4 Ga on cation sites and 2 anion vacancies, in a cell of 32 formula units, as a (001) film: the strain changes"], "method": "Plane-wave PAW DFT in our DFT code, at 0 K, in a neutral periodic cell of 32 formula units, Zr28Ga4O62, with a smooth cutoff centred at 570 eV (510 in HSE06). Structures were searched with the learned potential PET-MAD, and relaxed on the forces of r²SCAN+rVV10. The cations are in one fixed quasi-random arrangement. Vacancies and guest anions are on the lowest sites that a search of each stress-free phase found. The search for the tetragonal phase leans against forms in which Hf and Zr lose their eighth bond, so such a form can lie lower. The film is a bulk cell with no surfaces, whose plane is held at this strain from the same composition's stress-free polar phase (positive is tensile). It can stretch and shear out of that plane. The other phases are clamped to that plane, each in the lowest of the orientations that fit it best. One that wasn't found may last in an orientation that fits less well. Values in r²SCAN, PBEsol and LDA are each relaxed again in that functional, on its own lattice. Gaps are between the last filled and the first empty level on four k-points that include Γ, after a search for lower electronic states, and HSE06's are on the r²SCAN+rVV10 structures. Optical permittivities and Born charges are by perturbation theory, on k-points that our DFT code refines. The ions' harmonic response, the stiffness and the Berry phases are by finite differences on the k-point (¼, ¼, ¼).", "definitions": "Permittivities are relative and at fixed strain, stiffnesses are at fixed field, and piezoelectric constants are the proper ones. All are those of one domain, with no part from moving walls, hopping defects or a change of phase. Axes 1, 2 and 3 are x, y and z, which lie along or near each cell's a, b and c. In the polar phase a is the long axis, and c points along the polarisation as counted from the fluorite structure. The tetragonal phase has a cell like the fluorite's, and its fourfold axis is that of its largest shift, which is usually a. d33f is along the normal of the film, with the plane across it clamped. A mean is a third of the trace. Stiffnesses are the slopes of the stress in the strained state, and C13 is that of σ3. The effective polar frequency is that at which one vibration with all the Born charges' strength would give the ions' part of the permittivity. The shifts are means along axis 3, for a field or a strain along it, and linearity is tested only there. Coordinations are Hoppe's effective ones.", "known_errors": ["Mean errors of r²SCAN+rVV10 against measurements at room temperature, with marks that were set beforehand: monoclinic and polar fluorites' static permittivity, 17% on 4 values (mark 25%); bulk yttria-stabilised zirconia's static permittivity, 21% on 4 values (mark 20%) and 44% on 1 change with doping, which misses; doped tetragonal and cubic films' static permittivity, 41% on 6 values (mark 25%), which misses; yttria-stabilised zirconia's optical permittivity, 9% on 1 value (mark 10%).", "For HfO2 and its alloys alone, the sizes were off by these amounts: static permittivity −31 to +145% (8 values).", "For ZrO2 and its alloys alone, the sizes were off by these amounts: static permittivity −11 to +27% (6 values); optical permittivity +9% (1 value).", "Laboratories differ by up to about half on these permittivities. Stiffnesses, piezoelectric constants, strained films and uncompensated vacancies weren't checked against measurements.", "Against denser k-meshes, in one or two doped cells, the semilocal permittivities, stiffnesses and e33 moved by 0.2% at most, and the shears' e by under 2%, but the one k-point splits tetragonal HfO2's two equal principal values by up to 6%.", "In 16 polar cells VASP, along our DFT code's patterns of shifts, differed on average by 2.9% in the ions' part of ε33, 3.7% in e33 and 0.6% in C33.", "In 3 doped hafnias, the standard deviation between two or three quasi-random arrangements was 0 to 2% in the monoclinic phase's mean static permittivity, 1 to 5% in the polar one's, 18 to 39% in the tetragonal one's and 7 to 43% in e33.", "In 5 doped zirconias, the standard deviation between two or three quasi-random arrangements was 0 to 1% in the monoclinic phase's mean static permittivity, 1 to 10% in the polar one's, 2 to 7% in the tetragonal one's and 3 to 32% in e33."], "phases": {"polar orthorhombic (Pca2₁)": {"not_found": "It relaxed to a structure nearer to the tetragonal phase. It ended 0.35 Å rms from the pure tetragonal phase, with 1 atom over 0.7 Å from its sites, and 24% of the way to the monoclinic phase."}, "tetragonal (P4₂/nmc)": {"not_found": "It relaxed to a structure nearer to the monoclinic phase. It ended 0.20 Å rms from the pure monoclinic phase, with 0 atoms over 0.7 Å from its sites, and 14% of the way to the polar phase."}, "monoclinic (P2₁/c)": {"orientation": "It has its long axis (when stress-free) in the film's plane and its twofold axis in the film's plane.", "mean_static_permittivity": {"r²SCAN+rVV10": 20.4, "r²SCAN": 20.6, "PBEsol": 21.6, "LDA": 19.7}, "static_permittivity_normal_to_the_film": {"r²SCAN+rVV10": 22.6, "r²SCAN": 23.5, "PBEsol": 23.9, "LDA": 21.9}, "static_permittivity's_principal_values": {"r²SCAN+rVV10": [16.8, 21.7, 22.8], "r²SCAN": [16.9, 21.1, 23.9], "PBEsol": [17.8, 22.7, 24.1], "LDA": [16.7, 20.2, 22.0]}, "mean_optical_permittivity": {"r²SCAN+rVV10": 4.76, "r²SCAN": 4.72, "PBEsol": 5.18, "LDA": 5.17}, "gap_eV": {"r²SCAN+rVV10": 4.05, "r²SCAN": 3.99, "PBEsol": 3.5, "LDA": 3.52, "HSE06": 5.14}, "lattice_constants_A": {"r²SCAN+rVV10": [5.367, 5.144, 5.088], "r²SCAN": [5.389, 5.155, 5.108], "PBEsol": [5.354, 5.137, 5.084], "LDA": [5.295, 5.103, 5.041]}, "what_explains_them_in_r²SCAN+rVV10": {"angles_deg": [89.4, 98.7, 90.0], "volume_per_cation_site_A3": 34.71, "density_g_per_cm3": 5.719, "by_element": {"Ga": {"coordination": 5.1, "bond_A": 1.978, "bader_charge_e": 2.0, "mean_born_charge_e": 3.57, "shift_against_O_pm_per_MV_per_cm": 0.89}, "Zr": {"coordination": 6.4, "bond_A": 2.131, "bader_charge_e": 2.68, "mean_born_charge_e": 5.23, "shift_against_O_pm_per_MV_per_cm": 0.69}, "O": {"coordination": 3.3, "bond_A": 2.113, "bader_charge_e": -1.34, "mean_born_charge_e": -2.59}}, "mean_stress_in_the_plane_GPa": 1.2, "vacancies'_and_guest_anions'_sites": [{"what": "anion vacancy", "bonded_sites": ["Ga", "Ga", "Zr", "Zr"], "nearest_dopant_A": 2.2, "nearest_vacancy_A": 2.9}, {"what": "anion vacancy", "bonded_sites": ["Ga", "Zr", "Zr"], "nearest_dopant_A": 2.1, "nearest_vacancy_A": 2.9}], "effective_polar_frequency_per_cm": 330, "ions'_part_of_the_permittivity_33": {"linear": 17.8, "between fields of ±1 MV/cm": 17.8}}}}, "r²SCAN+rVV10_structure_of_the_monoclinic_phase": {"cell_A": [[10.734, 0.0, 0.0], [0.0, 10.288, 0.0], [-1.545, 0.099, 10.057]], "fractional_positions": {"Ga": "0.9656 0.0121 0.0032; 0.2084 0.2150 0.5023; 0.4986 0.5214 0.5059; 0.5492 0.7858 0.7523", "Zr": "0.9797 0.5195 0.0144; 0.0200 0.2653 0.2364; 0.0223 0.7718 0.2349; 0.9787 0.0201 0.5168; 0.9784 0.5161 0.5144; 0.0202 0.2641 0.7462; 0.0147 0.7730 0.7414; 0.2286 0.2193 0.0163; 0.2289 0.7346 0.0173; 0.2706 0.9837 0.2421; 0.2680 0.4689 0.2321; 0.2260 0.7331 0.5192; 0.2710 0.9778 0.7368; 0.2582 0.4793 0.7372; 0.4836 0.0184 0.0115; 0.4778 0.5276 0.0044; 0.5177 0.2757 0.2381; 0.5188 0.7719 0.2397; 0.4738 0.0251 0.5157; 0.5276 0.2693 0.7437; 0.7357 0.2294 0.0173; 0.7327 0.7320 0.0171; 0.7737 0.9803 0.2369; 0.7692 0.4829 0.2385; 0.7280 0.2321 0.5123; 0.7241 0.7326 0.5174; 0.7694 0.9838 0.7378; 0.7651 0.4868 0.7374", "O": "0.1547 0.1359 0.1739; 0.1148 0.3785 0.1030; 0.1389 0.6198 0.1542; 0.1110 0.8916 0.1020; 0.0453 0.1635 0.4106; 0.2033 0.3433 0.3588; 0.0618 0.6510 0.4065; 0.2142 0.8149 0.3358; 0.1347 0.1174 0.6517; 0.1184 0.3734 0.6014; 0.1309 0.6234 0.6595; 0.1119 0.8737 0.5975; 0.0481 0.1561 0.9226; 0.1972 0.3329 0.8463; 0.0457 0.6709 0.9166; 0.2008 0.8371 0.8412; 0.3919 0.1267 0.1511; 0.3608 0.3702 0.1001; 0.3849 0.6269 0.1503; 0.3658 0.8714 0.0999; 0.2877 0.0727 0.4224; 0.4420 0.4237 0.3467; 0.4534 0.9215 0.3437; 0.3772 0.1717 0.6363; 0.3434 0.5649 0.5654; 0.3602 0.8631 0.6025; 0.3037 0.0822 0.9084; 0.4413 0.4238 0.8152; 0.2925 0.5859 0.9073; 0.4625 0.9268 0.8285; 0.6418 0.1250 0.1558; 0.6099 0.3833 0.0954; 0.6333 0.6244 0.1486; 0.6162 0.8803 0.0996; 0.5472 0.1665 0.4092; 0.6933 0.3425 0.3426; 0.5443 0.6639 0.4105; 0.6980 0.8375 0.3428; 0.6339 0.1269 0.6522; 0.6023 0.3881 0.5968; 0.6264 0.6313 0.6589; 0.6106 0.8841 0.6049; 0.5501 0.1731 0.9165; 0.7049 0.3363 0.8412; 0.5422 0.6730 0.9028; 0.7113 0.8342 0.8446; 0.8957 0.1218 0.1474; 0.8640 0.3711 0.1029; 0.8877 0.6293 0.1543; 0.8660 0.8716 0.0982; 0.8005 0.0896 0.4084; 0.9453 0.4099 0.3445; 0.7999 0.5899 0.4107; 0.9529 0.9080 0.3465; 0.8843 0.1296 0.6525; 0.8589 0.3726 0.6018; 0.8818 0.6301 0.6531; 0.8607 0.8729 0.6006; 0.7953 0.0847 0.9109; 0.9524 0.4175 0.8412; 0.7966 0.5824 0.9145; 0.9511 0.9192 0.8414"}}, "run_times": ["one phase's search with PET-MAD, and its r²SCAN+rVV10 relaxations in our DFT code, 3 runs (94 atoms): 1,206 to 1,935 s each on 4 vCPUs (AMD EPYC).", "one phase's search with PET-MAD, and its r²SCAN+rVV10 relaxations in our DFT code, 3 runs (94 atoms): 1,872 to 2,915 s each on 8 vCPUs (AMD EPYC).", "one phase's r²SCAN+rVV10 relaxations in our DFT code as a clamped film, with starts and steps from PET-MAD, 3 runs (94 atoms): 153 to 464 s each on 8 vCPUs (AMD EPYC, Intel Xeon).", "r²SCAN+rVV10 relaxations and responses to fields and strains, for 1 phase, in our DFT code (94 atoms): 1,004 s on 16 vCPUs (AMD EPYC).", "the phases relaxed again in r²SCAN, in our DFT code, with steps from PET-MAD (94 atoms): 294 s on 8 vCPUs (Intel Xeon).", "r²SCAN relaxations and responses to fields and strains, for 1 phase, in our DFT code (94 atoms): 360 s on 16 vCPUs (AMD EPYC).", "the phases relaxed again in PBEsol, in our DFT code, with steps from PET-MAD (94 atoms): 132 s on 8 vCPUs (Intel Xeon).", "PBEsol relaxations and responses to fields and strains, for 1 phase, in our DFT code (94 atoms): 757 s on 16 vCPUs (Intel Xeon).", "the phases relaxed again in LDA, in our DFT code, with steps from PET-MAD (94 atoms): 212 s on 8 vCPUs (Intel Xeon).", "LDA relaxations and responses to fields and strains, for 1 phase, in our DFT code (94 atoms): 458 s on 16 vCPUs (Intel Xeon).", "HSE06 single points in our DFT code, with a search for lower electronic states (94 atoms): 12 s on one H100."]}